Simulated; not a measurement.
{"material": "amorphous SiO₂/largely crystalline HfO₂ with an oxide layer of 50% Ba and 50% Tl", "family": "dipole layers between amorphous silica and largely crystalline hafnia", "design": {"dopant": "Tl", "codopant": "Ba", "share": 50}, "added_cations_1e14_per_cm2": {"Ba": 3.63, "Tl": 3.63}, "method": "Learned potentials made this structure. NEP89 quenched the two films, and PET-MAD relaxed them, and then, with every mass set to 25 u, melted the middle of the stack at 5000 K, held it at 3200 K for 4.5 ps, cooled it to 1400 K in 9 ps and then to 100 K, and relaxed it. r²SCAN at 500 eV (PAW, Γ point, dipole correction) then relaxed it for up to 12 steps, towards 0.12 eV/Å. Atoms tagged 0 stayed where the potentials put them, and those tagged 2 moved as one body. The undoped stacks' and crystalline oxides' values were calculated beforehand in the DFT code, with the same PAW files. A threshold shift is the vacuum step of a blank, which is the same stack with a layer of HfO₂, less this stack's.", "check_against_measurements": "This method missed its check: for six elements, differences between mean shifts were 0.32 V off, where 0.25 was allowed and predicting no change gives 0.44. That supports a large change's direction, and not its size. The other quantities are unchecked. No measured shift was compared for Ba. No measured shift was compared for Tl.", "limits": "There is no silicon channel, gate metal or fixed charge, and the layer was put at the interface by hand. The potentials have no explicit long-range electrostatics. PET-MAD's energies favour large dipoles more than r²SCAN's do, so it probably exaggerates differences between layers. The slab's free faces can set its gap. The melt's height is fixed by an assumed volume for each oxide, which the added thickness mostly repeats.", "note": "This is one small glass. Its step scatters from glass to glass by 0.6 to 1.2 V, depending on the layer, so only the mean of many is a prediction. A state's shares are as the DFT code divides it among the atoms, and another division would give other shares.", "zero_of_the_shifts": "The blank only adds HfO₂ to HfO₂, which should shift nothing, yet its vacuum step lies 0.26 ± 0.05 V from that of the stack with no layer, for an unknown cause. So the zero of these shifts is unsure by about that much, and those from the blank were mostly more negative than the measured ones.", "threshold_shift_of_all_cells_V": {"mean": -1.198, "standard_error": 0.087, "cells": 123, "mean_from_the_stack_with_no_layer": -0.944}, "r2SCAN": {"vacuum_step_hafnia_less_silica_eV": 1.849, "slab_gap_eV": 2.062, "highest_filled_state_shares": {"O": 0.58, "Si": 0.01, "Hf": 0.02, "Tl": 0.37, "Ba": 0.02}, "lowest_empty_state_shares": {"O": 0.72, "Si": 0.25, "Hf": 0.0, "Tl": 0.01, "Ba": 0.03}, "threshold_shift_V": -2.8, "largest_force_left_eV_per_angstrom": 1.863, "dopants": {"Ba": {"effective_coordination_number": 5.75, "oxygen_bond_angstrom": 2.697, "share_of_its_oxygens_on_Si": 0.52, "share_of_its_oxygens_on_Hf": 0.48}, "Tl": {"effective_coordination_number": 2.94, "oxygen_bond_angstrom": 2.572, "share_of_its_oxygens_on_Si": 0.5, "share_of_its_oxygens_on_Hf": 0.5}}, "Si_O_Si_bridges": 46, "oxygens_on_one_Si": 4, "O_O_bonds": 0}, "structure_from_the_learned_potentials": {"cell_angstrom": [10.5, 10.5, 29.0], "elements": "O O O O Si O O Si O O O Si O O Si O O Si O O O O O O O O O O Si O Si O Si O O Si O Si O O O O Si O Si O O Si O O Si Si Si O O Si O O O O O Si Si O Si Si O Si Si Si O O O O O O O O O O Hf Hf Hf Hf Hf O Hf O O Hf Hf O O O O O O O O Hf O O O Hf Hf O Hf O O Hf Hf O Hf O O Hf O O O O O O Hf O O Hf Hf Hf O O Hf Hf Hf O Hf O O O O O O O O O Tl Ba O Tl O O Ba Ba Tl O Ba Tl O O", "tags": "01000010101100001000110010110110011101110110101010101000111111100011011021212121222121112212122222112212122111122221211112211211211122221111122111111111111111", "positions_angstrom": [[1.927, 1.31, 7.425], [6.627, 9.39, 12.062], [3.949, 4.829, 5.654], [0.362, 1.265, 5.304], [1.901, 1.433, 5.792], [4.692, 8.739, 5.17], [8.651, 6.171, 11.457], [2.369, 4.428, 5.784], [0.832, 1.305, 12.04], [0.579, 6.617, 7.228], [2.088, 7.795, 14.038], [7.242, 6.024, 10.601], [9.398, 4.539, 7.005], [5.057, 4.369, 7.854], [8.849, 8.543, 5.849], [2.846, 0.21, 5.278], [1.843, 9.445, 11.768], [0.757, 1.27, 8.541], [10.086, 7.746, 5.128], [2.122, 8.178, 5.649], [9.246, 8.717, 11.98], [10.241, 2.792, 13.929], [7.41, 8.107, 5.217], [7.438, 3.297, 8.23], [5.102, 2.58, 9.631], [5.612, 6.641, 6.463], [4.695, 8.008, 9.39], [3.723, 5.73, 10.157], [5.364, 5.053, 6.424], [9.528, 3.168, 11.185], [6.662, 0.488, 12.644], [6.166, 9.104, 7.288], [8.04, 3.655, 6.753], [3.146, 1.082, 10.707], [0.162, 5.102, 9.365], [8.513, 8.057, 8.957], [9.86, 1.13, 7.737], [1.729, 0.39, 11.096], [5.459, 1.216, 11.796], [0.827, 2.662, 9.317], [2.357, 2.89, 5.23], [8.0, 9.382, 9.722], [9.806, 7.343, 11.348], [6.804, 4.389, 5.942], [0.089, 2.726, 12.432], [1.598, 4.3, 7.239], [3.545, 7.662, 11.795], [5.981, 8.136, 5.98], [8.134, 0.711, 11.791], [1.528, 5.65, 5.029], [4.738, 1.187, 10.365], [9.491, 1.085, 6.15], [6.049, 3.712, 8.987], [8.904, 10.156, 5.698], [3.611, 9.394, 7.476], [0.962, 7.053, 5.71], [6.7, 0.704, 14.178], [9.91, 7.67, 9.726], [7.512, 6.805, 9.185], [1.008, 0.078, 9.624], [6.663, 4.572, 10.232], [8.063, 9.654, 11.342], [4.537, 6.972, 10.704], [8.875, 8.168, 7.424], [4.966, 9.235, 8.367], [0.256, 5.11, 7.743], [6.006, 6.743, 11.365], [0.274, 3.776, 10.332], [3.306, 9.262, 5.876], [2.098, 7.993, 12.512], [5.15, 0.038, 9.294], [8.444, 2.309, 5.93], [2.545, 6.689, 23.909], [2.542, 0.35, 20.334], [2.541, 1.44, 23.912], [4.313, 8.328, 18.348], [6.042, 9.129, 23.968], [9.512, 0.309, 20.267], [4.29, 1.479, 21.958], [4.516, 5.662, 18.265], [9.543, 5.318, 22.438], [4.293, 2.733, 23.542], [0.794, 7.981, 23.539], [9.5, 4.3, 18.255], [7.792, 7.982, 23.539], [6.03, 8.038, 20.095], [0.907, 6.801, 19.886], [0.866, 0.389, 18.331], [7.792, 1.482, 21.957], [0.793, 2.731, 23.54], [0.842, 1.803, 19.774], [2.543, 9.13, 23.971], [0.718, 5.561, 18.363], [0.794, 4.203, 22.151], [0.789, 1.481, 21.956], [2.543, 3.881, 23.969], [9.541, 6.686, 23.91], [7.79, 6.732, 21.955], [6.02, 2.836, 20.131], [2.564, 9.52, 18.578], [6.041, 6.688, 23.909], [9.543, 3.877, 23.963], [2.539, 8.05, 20.036], [2.545, 0.068, 22.443], [9.497, 9.781, 18.347], [6.042, 1.44, 23.912], [6.042, 5.318, 22.438], [5.977, 9.385, 16.583], [9.506, 5.87, 20.285], [7.675, 6.826, 19.826], [4.236, 1.735, 19.81], [7.792, 9.455, 22.152], [6.043, 0.068, 22.442], [9.543, 9.126, 23.963], [6.043, 3.88, 23.966], [7.797, 1.724, 19.796], [4.29, 6.73, 21.952], [9.633, 9.869, 16.39], [8.025, 8.376, 18.609], [2.549, 2.865, 19.949], [6.04, 5.507, 20.339], [4.292, 4.203, 22.152], [4.292, 7.98, 23.54], [2.326, 9.137, 16.671], [4.35, 3.114, 18.14], [7.793, 2.733, 23.54], [6.072, 9.532, 18.607], [6.025, 4.228, 18.687], [4.293, 9.453, 22.153], [2.597, 5.529, 20.178], [2.57, 4.377, 18.203], [4.299, 6.938, 19.821], [9.544, 0.068, 22.44], [0.796, 9.454, 22.153], [2.543, 5.318, 22.439], [7.792, 4.204, 22.15], [6.044, 0.319, 20.308], [7.664, 5.565, 18.304], [7.678, 3.086, 18.162], [0.345, 8.283, 18.692], [0.877, 3.044, 17.997], [9.543, 1.436, 23.912], [0.792, 6.729, 21.955], [9.536, 4.615, 16.358], [7.97, 3.594, 15.033], [0.893, 1.116, 15.887], [1.214, 3.867, 11.676], [7.778, 8.915, 15.209], [7.703, 0.403, 18.307], [9.565, 2.871, 19.883], [4.108, 7.349, 16.018], [0.505, 6.911, 16.107], [4.685, 0.749, 15.816], [0.848, 7.074, 11.766], [1.97, 7.692, 9.213], [3.68, 4.199, 12.151], [2.555, 5.252, 16.464], [4.256, 0.328, 18.367]]}, "structure_after_r2SCAN": {"cell_angstrom": [10.5, 10.5, 29.0], "elements": "O O O O Si O O Si O O O Si O O Si O O Si O O O O O O O O O O Si O Si O Si O O Si O Si O O O O Si O Si O O Si O O Si Si Si O O Si O O O O O Si Si O Si Si O Si Si Si O O O O O O O O O O Hf Hf Hf Hf Hf O Hf O O Hf Hf O O O O O O O O Hf O O O Hf Hf O Hf O O Hf Hf O Hf O O Hf O O O O O O Hf O O Hf Hf Hf O O Hf Hf Hf O Hf O O O O O O O O O Tl Ba O Tl O O Ba Ba Tl O Ba Tl O O", "tags": "01000010101100001000110010110110011101110110101010101000111111100011011021212121222121112212122222112212122111122221211112211211211122221111122111111111111111", "positions_angstrom": [[1.927, 1.31, 7.425], [6.579, 9.507, 12.247], [3.949, 4.829, 5.654], [0.362, 1.265, 5.304], [1.901, 1.433, 5.792], [4.692, 8.739, 5.17], [8.642, 6.205, 11.463], [2.369, 4.428, 5.784], [0.911, 1.378, 12.032], [0.579, 6.617, 7.228], [2.052, 8.098, 14.11], [7.247, 6.014, 10.603], [9.398, 4.539, 7.005], [5.057, 4.369, 7.854], [8.849, 8.543, 5.849], [2.846, 0.21, 5.278], [1.871, 9.473, 11.676], [0.757, 1.27, 8.541], [10.086, 7.746, 5.128], [2.122, 8.178, 5.649], [9.176, 8.755, 12.013], [10.718, 3.171, 13.893], [7.41, 8.107, 5.217], [7.438, 3.297, 8.23], [5.103, 2.564, 9.522], [5.612, 6.641, 6.463], [4.699, 8.037, 9.416], [3.628, 5.809, 10.166], [5.364, 5.053, 6.424], [9.75, 3.332, 11.264], [6.645, 0.683, 12.621], [6.166, 9.104, 7.288], [8.04, 3.655, 6.753], [3.128, 1.075, 10.563], [0.236, 5.156, 9.353], [8.51, 8.027, 8.982], [9.86, 1.13, 7.737], [1.736, 0.435, 11.059], [5.41, 1.287, 11.729], [0.807, 2.703, 9.226], [2.357, 2.89, 5.23], [7.864, 9.268, 9.786], [9.783, 7.396, 11.404], [6.804, 4.389, 5.942], [0.415, 2.905, 12.424], [1.598, 4.3, 7.239], [3.562, 7.672, 11.896], [5.981, 8.136, 5.98], [8.075, 0.759, 11.663], [1.528, 5.65, 5.029], [4.719, 1.22, 10.303], [9.491, 1.085, 6.15], [6.048, 3.725, 9.005], [8.904, 10.156, 5.698], [3.611, 9.394, 7.476], [0.962, 7.053, 5.71], [6.674, 1.175, 14.084], [9.911, 7.707, 9.767], [7.567, 6.717, 9.142], [0.951, 0.098, 9.623], [6.66, 4.561, 10.249], [7.957, 9.663, 11.4], [4.517, 6.962, 10.742], [8.875, 8.168, 7.424], [4.966, 9.235, 8.367], [0.256, 5.11, 7.743], [6.022, 6.777, 11.336], [0.469, 3.837, 10.319], [3.306, 9.262, 5.876], [2.107, 8.111, 12.568], [5.162, 0.058, 9.247], [8.444, 2.309, 5.93], [2.364, 7.942, 24.184], [2.398, 1.581, 20.582], [2.36, 2.693, 24.187], [4.161, 9.561, 18.625], [5.862, 10.382, 24.243], [9.322, 1.553, 20.528], [4.109, 2.732, 22.233], [4.284, 6.894, 18.552], [9.362, 6.571, 22.713], [4.112, 3.985, 23.817], [0.613, 9.234, 23.814], [9.39, 5.537, 18.635], [7.611, 9.235, 23.814], [5.858, 9.287, 20.373], [0.738, 8.044, 20.154], [0.708, 1.579, 18.663], [7.611, 2.735, 22.232], [0.612, 3.984, 23.815], [0.676, 3.015, 20.087], [2.363, 10.382, 24.246], [0.61, 6.795, 18.597], [0.614, 5.456, 22.426], [0.608, 2.733, 22.231], [2.362, 5.134, 24.244], [9.361, 7.939, 24.185], [7.609, 7.984, 22.23], [5.86, 4.082, 20.423], [2.418, 10.746, 18.812], [5.86, 7.941, 24.185], [9.362, 5.13, 24.238], [2.353, 9.303, 20.279], [2.364, 1.321, 22.718], [9.324, 11.01, 18.614], [5.862, 2.692, 24.187], [5.862, 6.571, 22.714], [5.849, 10.586, 16.832], [9.342, 7.073, 20.503], [7.492, 8.07, 20.107], [4.07, 2.94, 20.082], [7.612, 10.708, 22.427], [5.862, 1.321, 22.717], [9.363, 10.379, 24.238], [5.863, 5.133, 24.241], [7.61, 2.943, 20.086], [4.11, 7.982, 22.228], [9.443, 11.188, 16.684], [7.833, 9.61, 18.869], [2.375, 4.093, 20.205], [5.843, 6.781, 20.612], [4.112, 5.455, 22.427], [4.112, 9.233, 23.815], [2.203, 10.291, 16.884], [4.198, 4.332, 18.438], [7.612, 3.985, 23.815], [5.925, 10.755, 18.887], [5.823, 5.486, 19.024], [4.112, 10.706, 22.428], [2.42, 6.78, 20.461], [2.427, 5.562, 18.53], [4.117, 8.192, 20.118], [9.364, 1.32, 22.715], [0.616, 10.707, 22.428], [2.362, 6.57, 22.714], [7.612, 5.457, 22.426], [5.834, 1.555, 20.55], [7.461, 6.789, 18.59], [7.475, 4.316, 18.382], [0.129, 9.467, 18.925], [0.669, 4.263, 18.347], [9.362, 2.688, 24.187], [0.611, 7.982, 22.23], [9.327, 5.71, 16.685], [7.425, 4.734, 16.116], [0.8, 2.381, 16.286], [1.547, 3.903, 11.531], [7.73, 9.814, 15.589], [7.516, 1.644, 18.582], [9.355, 4.106, 20.164], [4.004, 8.464, 16.37], [0.379, 7.897, 16.339], [4.623, 1.789, 16.01], [0.828, 7.155, 11.861], [1.997, 7.578, 9.332], [3.117, 5.103, 14.036], [2.423, 6.174, 16.646], [4.062, 1.584, 18.547]]}, "run_times": ["melt and quench of 2 cells with the learned potential PET-MAD, 64 runs (158 atoms): 1,939 to 5,186 s each on 4 vCPUs (AMD EPYC, Intel Xeon).", "r²SCAN relaxation, 123 runs (158 atoms): 122 to 1,612 s each on 16 vCPUs (AMD EPYC, Intel Xeon).", "HSE06 single point, 4 runs (158 atoms): 371 to 1,193 s each on 16 vCPUs (AMD EPYC, Intel Xeon)."]}